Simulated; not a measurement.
{"formula": "K2SrMgCl6", "space_group": "P2_1/c", "property": "Bader charges", "method": {"name": "r²SCAN+rVV10, with Bader's analysis of the density", "program": "our DFT code", "known_error": "In our tests on over 100 crystals, our DFT code's and VASP's mean charges of an element differed by 0.01 e in the median, and by about 0.3 e at most, in perchlorates, where our DFT code's match a calculation with all the electrons."}, "notes": ["A Bader charge is not an oxidation state: in a salt it's usually smaller, and in an alloy it also counts how the atoms share the space.", "Our own script averages the atoms' charges, and gives any maximum of the density on a bond between two like atoms of a non-metal or metalloid to those atoms.", "The remaining notes are on the crystal's structure and ground state.", "The gap of a halide in r²SCAN+rVV10 is typically 25 to 35% too narrow, by our tests."], "structure": {"cell": {"a": 7.097, "b": 7.465, "c": 12.418, "beta": 124.27}, "sites": [["K", "4e", 0.2762, 0.0723, 0.7525], ["Sr", "2a", 0, 0, 0], ["Mg", "2d", 0.5, 0, 0.5], ["Cl", "4e", 0.1682, 0.0264, 0.2681], ["Cl", "4e", 0.2612, 0.6824, 0.0499], ["Cl", "4e", 0.3766, 0.2149, 0.053]], "relaxed_in": "r²SCAN+rVV10", "starting_structure": "a calculated one from the Alexandria database"}, "values": {"mean_charges_e": {"K": 0.87, "Sr": 1.62, "Mg": 1.75, "Cl": -0.85}, "mean_basin_volumes_Å3": {"K": 21.3, "Sr": 18.3, "Mg": 5.5, "Cl": 34.2}}, "ground_state": {"method": "r²SCAN+rVV10", "program": "our DFT code", "energy_above_hull_meV_per_atom": 29, "magnetic_order": "none"}, "run_times": {"this_property": ["Our DFT code, r²SCAN+rVV10 single point with Bader charges (20 atoms, 72 k-points): 15 s on 16 vCPUs (Intel Xeon)."]}}